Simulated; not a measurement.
{"material": "amorphous SiO₂/largely crystalline HfO₂ with an oxide layer of 50% Dy and 50% Y", "family": "dipole layers between amorphous silica and largely crystalline hafnia", "design": {"dopant": "Dy", "codopant": "Y", "share": 50}, "added_cations_1e14_per_cm2": {"Dy": 3.63, "Y": 3.63}, "method": "Learned potentials made this structure. NEP89 quenched the two films, and PET-MAD relaxed them, and then, with every mass set to 25 u, melted the middle of the stack at 5000 K, held it at 3200 K for 4.5 ps, cooled it to 1400 K in 9 ps and then to 100 K, and relaxed it. r²SCAN in our DFT code at 500 eV (PAW, Γ point, dipole correction) then relaxed it for up to 12 steps, towards 0.12 eV/Å. Atoms tagged 0 stayed where the potentials put them, and those tagged 2 moved as one body. The undoped stacks' and crystalline oxides' values were calculated beforehand in our DFT code, with the same PAW files. A threshold shift is the vacuum step of a blank, which is the same stack with a layer of HfO₂, less this stack's. The learned potential is poor for open 4f shells, so it melted Y in place of Dy, and only the DFT relaxation tells the two apart. There Dy is trivalent, with its 4f electrons held in the core, so their levels are left out of the gap.", "check_against_measurements": "This method missed its check: for six elements, differences between mean shifts were 0.32 V off, where 0.25 was allowed and predicting no change gives 0.44. That supports a large change's direction, and not its size. The other quantities are unchecked. Measured with Dy alone, in other stacks: about −0.25 V from a 1 nm cap, of which an unknown share reached the interface (Van Elshocht et al., Journal of Vacuum Science and Technology B 27, 209, 2009). Measured with Y alone, in other stacks: −0.14 V for 0.1 nm of its oxide, and −0.22 V for 0.7 nm (Zheng et al., IEEE Transactions on Electron Devices, 2022).", "limits": "There is no silicon channel, gate metal or fixed charge, and the layer was put at the interface by hand. The potentials have no explicit long-range electrostatics. PET-MAD's energies favour large dipoles more than r²SCAN's do, so it probably exaggerates differences between layers. The slab's free faces can set its gap. The melt's height is fixed by an assumed volume for each oxide, which the added thickness mostly repeats.", "note": "This is one small glass. Its step scatters from glass to glass by 0.6 to 1.2 V, depending on the layer, so only the mean of many is a prediction. A state's shares are as our DFT code divides it among the atoms, and another division would give other shares.", "caution": "Some of these results are doubtful; see the notes after them.", "zero_of_the_shifts": "The blank only adds HfO₂ to HfO₂, which should shift nothing, yet its vacuum step lies 0.26 ± 0.05 V from that of the stack with no layer, for an unknown cause. So the zero of these shifts is unsure by about that much, and those from the blank were mostly more negative than the measured ones.", "threshold_shift_of_all_cells_V": {"mean": -0.301, "standard_error": 0.07, "cells": 128, "mean_from_the_stack_with_no_layer": -0.036}, "r2SCAN": {"vacuum_step_hafnia_less_silica_eV": -1.873, "slab_gap_eV": 3.785, "highest_filled_state_shares": {"Si": 0.04, "O": 0.95, "Hf": 0.0, "Y": 0.01, "Dy": 0.01}, "lowest_empty_state_shares": {"Si": 0.0, "O": 0.41, "Hf": 0.58, "Y": 0.0, "Dy": 0.01}, "threshold_shift_V": 0.345, "largest_force_left_eV_per_angstrom": 0.085, "dopants": {"Dy": {"effective_coordination_number": 5.56, "oxygen_bond_angstrom": 2.29, "share_of_its_oxygens_on_Si": 0.46, "share_of_its_oxygens_on_Hf": 0.62}, "Y": {"effective_coordination_number": 5.6, "oxygen_bond_angstrom": 2.28, "share_of_its_oxygens_on_Si": 0.47, "share_of_its_oxygens_on_Hf": 0.47}}, "Si_O_Si_bridges": 41, "oxygens_on_one_Si": 14, "O_O_bonds": 0}, "structure_from_the_learned_potentials": {"cell_angstrom": [10.5, 10.5, 29.0], "elements": "Si O O O O O O O O O Si O Si O O Si Si Si O O O O Si O O O O O Si O O Si O O O Si Si O O O O O O O O Si O Si O O Si Si Si O Si Si Si Si O O Si O O Si O O O Si O O Si O O O Hf Hf Hf O O Hf Hf O O O O Hf O O O Hf O O Hf O O O Hf O O Hf Hf Hf O Hf O O O O Hf O Hf O O O Hf Hf O O O O Hf O Hf O Hf O O O O Hf O O O O O O O Hf O O O O Hf Hf O Y O Y Dy O O Dy Dy Y O Dy O O O O Y O O O", "tags": "10111111100010110000100100100100111111000100100010111111100011001100011121121111111122221112121212122121122122222111212221212212122211211121122211111111111111111111", "positions_angstrom": [[5.905, 4.974, 12.032], [1.604, 3.578, 8.556], [8.923, 1.608, 9.676], [0.795, 4.267, 13.76], [5.547, 5.562, 13.539], [7.969, 9.677, 9.746], [7.083, 10.472, 12.176], [4.991, 5.546, 10.846], [5.3, 9.583, 10.471], [5.848, 6.997, 8.919], [1.526, 3.075, 7.023], [8.261, 9.441, 5.292], [0.277, 5.041, 15.048], [1.726, 1.472, 6.958], [9.308, 7.415, 12.218], [5.899, 6.692, 14.75], [8.939, 3.014, 5.938], [4.393, 4.19, 6.965], [9.164, 0.213, 7.415], [5.529, 4.785, 5.907], [4.492, 1.555, 10.034], [5.599, 0.946, 6.121], [9.341, 0.075, 5.798], [4.449, 7.343, 15.213], [7.541, 5.536, 7.477], [2.897, 3.779, 6.36], [4.008, 1.492, 12.616], [0.413, 10.182, 5.536], [8.28, 0.438, 8.736], [2.223, 7.113, 12.262], [4.138, 5.215, 8.198], [7.196, 8.347, 5.924], [1.269, 5.377, 10.45], [6.992, 8.008, 11.526], [0.389, 0.123, 9.9], [10.172, 1.328, 10.693], [1.407, 9.476, 9.418], [5.531, 3.36, 11.917], [1.435, 9.415, 7.776], [3.192, 10.084, 5.888], [8.231, 4.339, 5.235], [9.828, 0.908, 12.214], [5.116, 2.912, 7.661], [6.744, 0.899, 8.451], [8.375, 6.718, 9.686], [7.1, 5.345, 5.917], [7.702, 2.66, 6.962], [7.386, 6.855, 8.42], [2.801, 9.996, 10.041], [7.171, 6.848, 5.237], [1.578, 3.809, 10.172], [4.556, 6.185, 9.431], [4.172, 2.457, 11.366], [7.46, 5.398, 11.777], [4.271, 10.492, 9.658], [8.149, 6.829, 11.303], [6.822, 9.506, 10.9], [1.708, 10.411, 6.519], [7.702, 8.119, 7.454], [9.097, 1.572, 5.147], [1.772, 4.401, 17.526], [0.308, 4.336, 18.212], [4.488, 10.1, 8.117], [6.295, 1.896, 7.259], [0.976, 8.052, 10.05], [0.477, 2.77, 10.825], [5.653, 8.899, 5.942], [4.717, 10.113, 6.508], [10.487, 3.394, 6.449], [2.996, 3.468, 10.898], [1.912, 6.875, 10.704], [3.255, 7.045, 9.771], [4.752, 5.836, 23.853], [0.045, 8.311, 17.313], [4.213, 3.937, 19.836], [6.191, 9.339, 22.326], [0.584, 9.998, 16.315], [5.244, 3.425, 18.028], [8.983, 6.682, 18.487], [7.647, 10.376, 16.629], [3.752, 7.581, 19.975], [2.11, 2.881, 16.977], [4.991, 0.327, 17.586], [3.669, 9.717, 19.928], [2.31, 5.838, 23.802], [0.941, 2.338, 22.321], [10.003, 9.337, 23.853], [5.076, 0.588, 22.035], [2.275, 7.679, 18.697], [9.078, 4.919, 19.606], [2.239, 0.116, 17.52], [10.325, 7.588, 22.038], [2.076, 0.516, 19.524], [5.077, 7.586, 22.04], [5.091, 7.731, 18.53], [10.326, 4.088, 22.037], [0.16, 7.793, 19.213], [2.31, 2.338, 23.794], [7.247, 5.824, 20.068], [8.857, 4.086, 23.43], [6.194, 2.337, 22.331], [7.156, 2.657, 18.648], [10.003, 5.837, 23.853], [7.26, 7.744, 19.346], [6.663, 5.878, 15.948], [5.076, 4.086, 22.039], [2.352, 0.585, 21.839], [2.065, 8.933, 15.432], [0.942, 5.838, 22.327], [2.311, 9.341, 23.8], [3.604, 4.085, 23.427], [7.562, 2.34, 23.809], [7.604, 4.083, 21.846], [0.704, 1.809, 20.111], [4.012, 2.092, 17.051], [9.321, 0.494, 19.921], [7.604, 0.593, 21.846], [8.909, 8.96, 19.807], [7.603, 7.587, 21.845], [4.752, 9.336, 23.85], [3.604, 0.586, 23.425], [0.782, 9.55, 20.195], [6.191, 5.836, 22.329], [4.47, 5.775, 20.417], [3.606, 7.586, 23.428], [7.561, 9.341, 23.8], [7.337, 0.6, 18.912], [2.354, 4.089, 21.841], [6.194, 9.246, 20.307], [8.856, 7.587, 23.429], [10.005, 2.336, 23.85], [10.325, 0.587, 22.035], [8.845, 2.642, 19.724], [8.108, 4.233, 17.904], [4.752, 2.335, 23.853], [5.854, 2.387, 20.258], [7.72, 2.747, 13.922], [5.304, 0.399, 19.629], [7.562, 5.838, 23.802], [7.793, 1.961, 16.808], [0.253, 5.987, 20.237], [2.354, 7.587, 21.844], [0.941, 9.338, 22.325], [8.857, 0.587, 23.43], [5.08, 2.506, 15.484], [7.065, 3.78, 15.672], [6.594, 10.421, 15.05], [9.893, 2.529, 13.687], [10.018, 2.553, 17.223], [1.606, 5.278, 16.122], [7.128, 7.694, 14.385], [8.397, 9.084, 13.334], [2.233, 7.081, 14.326], [8.707, 7.23, 16.265], [9.529, 4.149, 15.614], [3.787, 8.781, 17.016], [2.925, 4.767, 18.566], [7.358, 8.57, 17.446], [9.919, 0.437, 17.984], [10.423, 6.609, 14.867], [5.963, 1.414, 13.569], [3.569, 1.899, 19.342], [9.144, 9.465, 15.476], [0.08, 1.313, 15.439]]}, "structure_after_r2SCAN": {"cell_angstrom": [10.5, 10.5, 29.0], "elements": "Si O O O O O O O O O Si O Si O O Si Si Si O O O O Si O O O O O Si O O Si O O O Si Si O O O O O O O O Si O Si O O Si Si Si O Si Si Si Si O O Si O O Si O O O Si O O Si O O O Hf Hf Hf O O Hf Hf O O O O Hf O O O Hf O O Hf O O O Hf O O Hf Hf Hf O Hf O O O O Hf O Hf O O O Hf Hf O O O O Hf O Hf O Hf O O O O Hf O O O O O O O Hf O O O O Hf Hf O Y O Y Dy O O Dy Dy Y O Dy O O O O Y O O O", "tags": "10111111100010110000100100100100111111000100100010111111100011001100011121121111111122221112121212122121122122222111212221212212122211211121122211111111111111111111", "positions_angstrom": [[5.987, 4.931, 11.923], [1.604, 3.578, 8.556], [8.911, 1.59, 9.702], [1.254, 4.043, 13.597], [5.695, 5.483, 13.45], [7.989, 9.619, 9.661], [7.168, 10.452, 12.005], [4.976, 5.558, 10.845], [5.306, 9.492, 10.446], [5.848, 6.997, 8.919], [1.526, 3.075, 7.023], [8.261, 9.441, 5.292], [0.733, 4.811, 14.883], [1.726, 1.472, 6.958], [9.406, 7.362, 12.14], [6.235, 6.55, 14.641], [8.939, 3.014, 5.938], [4.393, 4.19, 6.965], [9.164, 0.213, 7.415], [5.529, 4.785, 5.907], [4.507, 1.491, 10.032], [5.599, 0.946, 6.121], [9.341, 0.075, 5.798], [4.817, 7.205, 15.158], [7.541, 5.536, 7.477], [2.897, 3.779, 6.36], [4.14, 1.487, 12.626], [0.413, 10.182, 5.536], [8.28, 0.438, 8.736], [2.316, 7.111, 12.181], [4.138, 5.215, 8.198], [7.196, 8.347, 5.924], [1.294, 5.342, 10.452], [7.067, 7.964, 11.476], [0.423, 0.144, 9.791], [10.191, 1.271, 10.652], [1.42, 9.45, 9.401], [5.617, 3.327, 11.786], [1.435, 9.415, 7.776], [3.192, 10.084, 5.888], [8.231, 4.339, 5.235], [9.896, 0.722, 12.141], [5.116, 2.912, 7.661], [6.744, 0.899, 8.451], [8.432, 6.719, 9.63], [7.1, 5.345, 5.917], [7.702, 2.66, 6.962], [7.386, 6.855, 8.42], [2.806, 9.941, 10.064], [7.171, 6.848, 5.237], [1.598, 3.773, 10.178], [4.555, 6.187, 9.416], [4.225, 2.419, 11.347], [7.53, 5.349, 11.638], [4.275, 10.433, 9.664], [8.231, 6.794, 11.246], [6.846, 9.432, 10.808], [1.708, 10.411, 6.519], [7.702, 8.119, 7.454], [9.097, 1.572, 5.147], [2.176, 4.126, 17.364], [0.697, 4.051, 18.006], [4.488, 10.1, 8.117], [6.295, 1.896, 7.259], [0.963, 8.032, 10.027], [0.491, 2.72, 10.864], [5.653, 8.899, 5.942], [4.717, 10.113, 6.508], [10.487, 3.394, 6.449], [3.014, 3.401, 10.89], [1.918, 6.858, 10.656], [3.241, 7.043, 9.704], [5.204, 5.48, 23.598], [0.433, 8.084, 17.057], [4.607, 3.596, 19.657], [6.643, 8.983, 22.071], [0.96, 9.779, 16.065], [5.628, 3.113, 17.848], [9.404, 6.376, 18.192], [7.981, 10.128, 16.393], [4.171, 7.196, 19.705], [2.507, 2.615, 16.816], [5.457, 0.023, 17.329], [4.098, 9.355, 19.588], [2.762, 5.482, 23.547], [1.393, 1.982, 22.066], [10.455, 8.982, 23.598], [5.528, 0.233, 21.78], [2.699, 7.359, 18.409], [9.515, 4.626, 19.334], [2.687, -0.092, 17.256], [10.777, 7.232, 21.783], [2.492, 0.186, 19.275], [5.529, 7.231, 21.784], [5.532, 7.373, 18.317], [10.778, 3.733, 21.782], [0.571, 7.488, 18.919], [2.762, 1.983, 23.539], [7.685, 5.503, 19.817], [9.309, 3.731, 23.175], [6.646, 1.982, 22.076], [7.567, 2.36, 18.434], [10.455, 5.482, 23.598], [7.673, 7.416, 19.058], [7.051, 5.674, 15.756], [5.528, 3.731, 21.784], [2.804, 0.23, 21.584], [2.463, 8.717, 15.245], [1.394, 5.483, 22.072], [2.763, 8.986, 23.544], [4.056, 3.73, 23.172], [8.014, 1.985, 23.554], [8.056, 3.728, 21.591], [1.158, 1.497, 19.902], [4.378, 1.776, 16.862], [9.74, 0.175, 19.68], [8.056, 0.238, 21.591], [9.336, 8.649, 19.536], [8.055, 7.232, 21.59], [5.204, 8.981, 23.595], [4.056, 0.23, 23.17], [1.222, 9.207, 19.942], [6.643, 5.481, 22.074], [4.952, 5.428, 20.201], [4.058, 7.23, 23.173], [8.013, 8.986, 23.544], [7.766, 0.297, 18.665], [2.806, 3.734, 21.585], [6.64, 8.917, 20.054], [9.308, 7.232, 23.174], [10.457, 1.981, 23.595], [10.777, 0.232, 21.78], [9.279, 2.328, 19.461], [8.502, 3.93, 17.659], [5.204, 1.98, 23.598], [6.286, 2.037, 20.032], [8.027, 2.658, 13.734], [5.739, 0.058, 19.386], [8.014, 5.483, 23.546], [8.207, 1.686, 16.59], [0.671, 5.685, 19.983], [2.806, 7.232, 21.589], [1.393, 8.982, 22.07], [9.309, 0.232, 23.174], [5.452, 2.289, 15.338], [7.423, 3.576, 15.542], [7.051, 10.285, 14.735], [10.239, 2.399, 13.514], [10.4, 2.29, 16.996], [2.04, 5.024, 15.981], [7.439, 7.553, 14.252], [8.558, 9.143, 13.181], [2.654, 6.87, 14.19], [9.11, 7.018, 15.949], [9.957, 3.934, 15.416], [4.143, 8.54, 16.869], [3.292, 4.467, 18.455], [7.765, 8.306, 17.197], [10.398, 0.174, 17.775], [10.896, 6.377, 14.695], [6.209, 1.382, 13.385], [4.009, 1.541, 19.134], [9.51, 9.267, 15.261], [0.459, 1.096, 15.21]]}, "notes_on_the_results": {"known_limit": "Where our DFT code holds a lanthanide's 4f shell in the core, it uses pslibrary's PAW files with an added f projector. That projector was set by agreement with VASP, so a repeat in VASP isn't wholly independent. "}, "run_times": ["melt and quench of 2 cells with the learned potential PET-MAD, 64 runs (164 atoms): 2,441 to 5,552 s each on 4 vCPUs (AMD EPYC, Intel Xeon).", "r²SCAN relaxation in our DFT code, 128 runs (164 atoms): 108 to 2,228 s each on 16 vCPUs (AMD EPYC, Intel Xeon).", "HSE06 single point in our DFT code, 4 runs (164 atoms): 458 to 1,429 s each on 16 vCPUs (AMD EPYC, Intel Xeon)."]}